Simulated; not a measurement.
{"formula": "RbTmO2", "space_group": "R-3m", "property": "core-level shift in X-ray photoemission", "of": {"line": "O 1s", "reference": "IrO₂, in space group 136"}, "method": {"name": "r²SCAN without spin–orbit coupling, with a core electron taken out of one atom in a supercell of 64 atoms, and the valence electrons relaxed (ΔSCF). Our own script subtracts the reference crystal's result", "program": "VASP 6.6.1, with our DFT code and pydefect 0.10.1 for a charged supercell's images", "known_error": "In our tests on 16 lines of oxides with a gap, 11 shifts were 0.4 to 1.5 eV above the measured ones, by 1.1 on average, and the others, which were Ti's and those of the narrow-gap Bi₂O₂Se, were up to 0.8 below them."}, "notes": ["The hole leaves the supercell charged. The screening part includes a correction of +0.59 eV for its periodic images, with the electrons' permittivity of 3.2 to 3.5 that our DFT code gives in r²SCAN.", "Counted from the valence band's top, as the known error's measurements of such crystals are too, a shift tells as much of that top as of the atom's charge. Counted from the Fermi level, as most spectra are, the line would lie higher by up to that top's real distance from the conduction band. The top is r²SCAN's, whose error differs between kinds of state, so a small shift between two crystals with unlike tops may be the functional's.", "The 4f electrons of Tm are held in the core, so the line is counted from a valence band's top that leaves out their levels, though those may be the real crystal's highest filled ones.", "A positive shift is a higher binding energy than the reference's. The initial-state part is from the level's depth in the ground state, and the screening part is positive where the hole is screened less well than in the reference. Satellites, vibrations and surfaces are left out.", "The level's depth is from the crystal's own cell, and the screening part from two runs of the supercell with the same settings, with the hole and without. There the hole's atom is a species of its own, and the others may have softer PAW files.", "The reference was calculated at its measured structure.", "The remaining notes are on the crystal's structure and ground state.", "Tm is calculated as trivalent, with its 4f electrons held in the core, so their moment and levels are left out. Its PAW file is pslibrary's, regenerated with an added f projector that was set by agreement with VASP.", "Tm's empty 4f level may really lie below the conduction band, and narrow the gap.", "The gap in r²SCAN is usually too narrow, unless a real 4f level lies inside it."], "values": {"binding_energy_from_the_valence_band_top_eV": 527.45, "binding_energy_shift_eV": -2.55, "initial_state_part_eV": -4.26, "screening_part_eV": 1.71, "counted_from": "the valence band's top", "reference_counted_from": "the Fermi level"}, "structure": {"cell": {"a": 3.413, "c": 19.455}, "sites": [["Rb", "3a", 0, 0, 0], ["Tm", "3b", 0, 0, 0.5], ["O", "6c", 0, 0, 0.2244]], "relaxed_in": "r²SCAN", "starting_structure": "a measured one from the Crystallography Open Database"}, "ground_state": {"method": "r²SCAN", "program": "our DFT code", "energy_above_hull_meV_per_atom": 0, "magnetic_order_without_4f_moments": "none"}, "run_times": {"this_property": ["Our DFT code, r²SCAN DFPT permittivity and Born charges with their ground state (4 atoms, 196 k-points, 256-point k-mesh for the field's response in a reduced basis, 672-point k-mesh for the sum of the electric susceptibility): 99 s on 4 vCPUs (Intel Xeon).", "pydefect, image-charge correction: 3 s on 4 vCPUs (AMD EPYC).", "Its runs, timed or not, include those on its reference."]}}